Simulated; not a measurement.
{"formula": "BaGeF", "space_group": "R-3m", "property": "orbital make-up of the electronic states", "method": {"name": "r²SCAN, with Löwdin's projections of the states", "program": "our DFT code", "known_error": "In our tests on 61 crystals, our DFT code and VASP agreed within 0.05 eV on a centre and 1 point on a share nine times in ten, but another choice of orbitals often changes a share by 10 to 60% of itself, and typically moves a centre by 0.1 eV, or by 0.3 for an early metal's d and 0.7 for a metal's p."}, "notes": ["Our DFT code projects the states on free atoms' orbitals, made orthogonal by Löwdin's method, and our own script averages over energy, so counts and shares are approximate.", "A shell's centre is the mean energy of the middle 80% of its filled states, over all its element's atoms, and its marks are the means around their 10% and 90% points. Its count includes its share of the bonds, so a formally empty shell has one too.", "What a shell has below the lowest energy that is counted, as in the 2s bands of N, O and F, is left out, so its count can be short.", "Energies are from the Fermi level, and states are counted down to −12 eV, or −17 for Ba 5p and Ge 4s. A shell may have gaps between its marks, so its centre is a mean and needn't be a level. Weight in a distant band can pull a mark far out, and the centre too.", "Densities of states are of both spins, and are converged to about 5%, except beside narrow peaks and in dips. Those at the Fermi level are averaged over about 0.1 eV, so beside a steep edge they take in its tail.", "The rest of the states lies in shells that aren't named, such as most elements' outer s, or in no orbital, as between the atoms. Most metals' empty p shells aren't projected on, so their neighbours' counts and shares take in part of that weight.", "The empty d shell of Ba is projected on for the shares, and not for the counts.", "The d shell of Ba is wide enough to take in part of the neighbours' states, so its weight at the Fermi level can be too high.", "These states are calculated without spin–orbit coupling, which would split Ba 5p."], "caution": "The crystal's structure or ground state is in some doubt; see the notes after the results.", "values": {"filled_shells": {"Ba 5p": {"electrons_per_atom": 5.9, "centre_eV": -13.8, "lower_mark_eV": -14.1, "upper_mark_eV": -12.7}, "Ge 4s": {"electrons_per_atom": 1.5, "centre_eV": -8.26, "lower_mark_eV": -10.6, "upper_mark_eV": -4.4}, "Ge 4p": {"electrons_per_atom": 3.0, "centre_eV": -2.44, "lower_mark_eV": -6.8, "upper_mark_eV": -0.7}, "F 2p": {"electrons_per_atom": 5.7, "centre_eV": -6.36, "lower_mark_eV": -6.7, "upper_mark_eV": -6.0}}, "states_at_the_fermi_level_per_eV_per_atom": 0.031, "mean_states_per_eV_per_atom_in_ranges_from_the_fermi_level": {"−1.5 to 0 eV": 0.24, "−0.3 to 0 eV": 0.19, "0 to 0.3 eV": 0.011, "0 to 1.5 eV": 0.12}, "shares_at_the_fermi_level_percent": {"Ge 4p": 49, "Ba 5d": 27, "Ge 4s": 3, "F 2p": 2, "the rest": 19}, "states_at_the_fermi_level_per_eV_per_atom_of_its_element": {"Ba 5d": 0.025, "Ge 4s": 0.003, "Ge 4p": 0.046, "F 2p": 0.002}}, "structure": {"cell": {"a": 4.278, "c": 27.215}, "sites": [["Ba", "6c", 0, 0, 0.0993], ["Ge", "6c", 0, 0, 0.351], ["F", "6c", 0, 0, 0.1977]], "relaxed_in": "r²SCAN", "starting_structure": "a calculated one from the Alexandria database"}, "ground_state": {"method": "r²SCAN", "program": "our DFT code", "energy_above_hull_meV_per_atom": 50, "magnetic_order": "none"}, "notes_on_the_results": {"notes": ["Within 1.5 eV of the Fermi level the density of states, per eV and atom and averaged over about 0.1 eV, is highest (0.45) at −1.15 eV. It stays above half of that from −1.43 to −0.88 eV. Within 1.5 eV of the Fermi level it is lowest (0.011) at +0.15 eV.", "The remaining notes are on the crystal's structure and ground state.", "The ground state's bands, in r²SCAN, touch or overlap only slightly, and that functional can close a real gap."]}, "run_times": {"this_property": ["Our DFT code, r²SCAN single point with density of states, 2 runs (6 atoms, 10×10×10 k-mesh, 18×18×18 k-mesh for the density of states): 19 to 21 s each on 16 vCPUs (AMD EPYC).", "Of these, the runs added for the analysis of the shells (methods run: r²SCAN) used 5.1 vCPU-minutes.", "Of these, the runs added for the analysis of the Fermi level (methods run: r²SCAN) used 5.6 vCPU-minutes.", "A calculation may also rest on runs that weren't added for it."]}}